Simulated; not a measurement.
{"material": "amorphous La₇₉Zr₂₁ oxide", "nominal_atomic_percent": {"La": 30.33, "O": 61.61, "Zr": 8.06}, "how_its_cells_were_made": "The learned potential PET-MAD-S 1.6 cooled 6 melts of about 99 atoms (starting temperature 3900 to 4400 K) at 86 to 260 K/ps, with its pressure corrected to DFT's, to 45% of their starting temperature, and then to 300 K in a few ps. VASP, in r²SCAN+rVV10 without spin, then relaxed each glass's atoms and volume at 0 K. Springs kept the hot anions from pairing. So fast a quench leaves more disorder than a real glass has, and the composition may really crystallise or unmix.", "cell": "Number 4 of 6. One cell's values scatter about the glass's.", "atoms_in_the_cell": {"La": 30, "O": 61, "Zr": 8}, "structure": {"method": "A learned potential's quench, last relaxed in r²SCAN+rVV10 by our DFT code.", "cubic_cell_side_angstrom": 11.872, "positions_angstrom": {"La": [[3.56, 7.1, 5.05], [0.8, 5.7, 11.6], [10.16, 8.06, 2.75], [6.34, 4.71, 6.34], [11.65, 1.62, 5.64], [9.25, 7.94, 7.87], [7.31, 7.86, 4.78], [3.67, 2.61, 0.03], [5.64, 8.18, 8.02], [10.82, 2.56, 11.52], [1.8, 8.53, 9.22], [7.26, 2.01, 0.37], [1.49, 3.99, 2.93], [3.59, 5.1, 8.74], [9.04, 2.74, 8.11], [4.35, 6.66, 11.86], [9.56, 4.62, 2.2], [2.61, 11.31, 7.29], [5.31, 4.41, 2.74], [4.65, 10.57, 11.18], [10.72, 8.72, 11.13], [0.23, 9.12, 5.52], [7.94, 1.99, 4.06], [7.49, 5.17, 10.29], [11.06, 11.55, 8.76], [10.36, 11.67, 2.1], [1.66, 9.1, 1.84], [2.91, 0.37, 2.84], [5.52, 11.06, 5.49], [3.53, 2.56, 5.45]], "O": [[9.19, 5.23, 8.5], [11.51, 9.81, 3.26], [1.15, 9.81, 11.16], [11.81, 6.97, 9.64], [5.73, 6.13, 4.31], [9.85, 0.42, 4.44], [4.29, 6.45, 7.11], [10.92, 9.33, 8.82], [10.99, 6.53, 6.76], [11.09, 4.08, 4.14], [1.81, 1.85, 7.11], [3.37, 0.1, 5.12], [0.34, 11.29, 6.53], [1.41, 1.96, 4.06], [1.54, 0.12, 9.34], [7.68, 0.29, 2.07], [3.2, 0.2, 0.33], [7.56, 8.38, 2.47], [6.57, 9.73, 0.34], [9.38, 6.72, 0.94], [8.52, 3.73, 5.78], [1.3, 4.39, 8.86], [5.57, 1.07, 10.57], [8.59, 2.94, 10.67], [10.95, 4.61, 10.48], [5.68, 3.75, 0.03], [5.52, 6.24, 9.65], [7.51, 10.28, 4.29], [1.34, 2.11, 11.2], [3.48, 2.73, 9.53], [9.68, 2.13, 1.64], [3.1, 4.75, 4.41], [5.04, 10.92, 2.93], [8.48, 7.91, 10.32], [4.03, 9.56, 9.19], [0.16, 7.64, 1.03], [1.78, 8.07, 3.93], [7.34, 6.83, 6.92], [2.67, 6.67, 10.26], [4.54, 3.48, 7.26], [7.59, 9.82, 7.17], [6.8, 3.3, 8.53], [7.43, 3.57, 2.29], [9.26, 6.23, 4.12], [2.08, 8.94, 6.94], [0.91, 11.61, 1.65], [11.69, 4.28, 1.3], [6.61, 6.44, 0.4], [9.48, 9.61, 1.06], [9.72, 9.13, 5.65], [9.59, 0.54, 7.25], [11.02, 3.75, 7.0], [3.67, 8.74, 0.63], [2.89, 4.95, 0.93], [4.78, 0.53, 7.54], [7.29, 0.61, 5.74], [3.67, 2.49, 2.44], [5.77, 3.1, 4.6], [11.03, 0.05, 11.32], [5.21, 8.76, 5.72], [11.26, 2.05, 9.08]], "Zr": [[10.13, 5.02, 5.59], [11.27, 5.26, 8.6], [1.22, 11.82, 11.5], [8.76, 11.02, 5.9], [7.79, 7.99, 0.42], [1.41, 2.34, 9.03], [5.23, 1.99, 8.75], [6.84, 10.39, 2.33]]}}, "density": {"method": "The volume that VASP's r²SCAN+rVV10 gave after the learned potential's quench.", "known_error": "It was 4% from the measured density (root mean square) in 45 oxide glasses and dense films.", "g_per_cm3": 5.83}, "thermal_conductivity": {"method": "Calculated by the harmonic theory of Allen and Feldman, in r²SCAN+rVV10 without spin, by our plane-wave PAW DFT code. That relaxed the cell's atoms again at its volume, to 0.003 eV/Å, and found its force constants by perturbation theory, at 500 eV and Γ. They were interpolated to 4×4×4 wavevectors, with the long-ranged forces of the Born charges. A mode's diffusivity sums its couplings to the others by the heat flux, and we gave that sum's delta function a Gaussian's standard deviation of 0.84 meV, which is four spacings of the lower half of the modes. The modes have Bose–Einstein statistics, and the structure is frozen at every temperature. Anharmonicity, the long free paths of sound waves, any electrons' heat and a film's interfaces are left out.", "known_error": "It usually reads low, and it failed its check on films. For about 55 bulk oxide glasses at room temperature, it gave a median 0.8 of the measured value, and 0.65 to 1.1 for eight in ten. About a quarter of those were measured as diffusivities, which we multiplied by our own heat capacities. For 19 oxide and nitride films the median was 0.8 too, but that range was 0.5 to 1.6, and it predicted the changes between one laboratory's films no better than assuming none. In–Zn and In–Ga–Zn oxides read 0.45 to 0.75, and no oxide of Hf or Zr could be checked. Other temperatures are nearly unchecked, and the cold values can be much lower still, as Si₃N₄'s was at 100 K.", "at_300_k_w_per_m_k": 0.724, "along_x_y_and_z_at_300_k_w_per_m_k": [0.746, 0.687, 0.738], "by_temperature_w_per_m_k": {"100 K": 0.416, "150 K": 0.549, "200 K": 0.634, "250 K": 0.688, "300 K": 0.724, "400 K": 0.765, "500 K": 0.786, "600 K": 0.798}}, "dielectric_response": {"method": "Perturbation theory in r²SCAN+rVV10 by our DFT code, on a shifted 2×2×2 mesh, with the ions' part from the harmonic modes at Γ. One soft mode can dominate that part in a cell.", "known_error": "These weren't themselves checked against measurements. In 356 oxide cells both constants were a median 2% above those of a method in VASP, whose static constant erred by about 25% against measured oxides. That one was 1.6 to 1.8 times too high for five of nine films with much La or Zr, and only 0.4 to 0.6 of the four highest measured constants, those of Nb₂O₅, SrTa₂O₆, LaLuO₃ and a bismuth borate.", "electronic_dielectric_constant": 4.19, "static_dielectric_constant": 26.1, "mean_born_charges_e": {"La": 4.07, "O": -2.63, "Zr": 4.79}}, "notes_on_the_results": {"remarks": ["1 of the 6 melts showed Bragg peaks at first, and ended amorphous only when cooled again, faster."]}, "run_times": ["r²SCAN+rVV10 relaxation, perturbation theory with a field and Allen–Feldman sums in our DFT code (99 atoms): 777 s on 16 vCPUs (AMD EPYC)."]}